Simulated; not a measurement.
{"formula": "AgNiF3", "space_group": "Pm-3m", "property": "magnetic ground state among collinear orders", "method": {"name": "r²SCAN+U (U = 2.4 eV on Ni)", "program": "dft", "known_error": "On oxides and halides with a U in our tests, it told rightly whether a magnet has a net moment or is an antiferromagnet in 158 of 184, missed measured ordered moments by 0.3 μB on average, and gave an order to 10 of 11 that really have none. Its competing phases and elements may have used any of our builds. Put on one zero, their energies agreed within 0.13 meV per atom in nine of ten, but about one magnetic run in fifty ended in another state."}, "notes": ["The moments are spins alone, and a site's is that within a sphere whose radius is about 0.4 of its atom's shortest bond.", "In our tests on five chlorides and bromides, the gap in r²SCAN with a U was up to 1.5 eV too narrow. We have tested no fluoride, whose gap may be several eV too narrow."], "caution": "Some of these results are doubtful; see the notes after them.", "values": {"magnetic_order": "antiferromagnetic", "kind_of_order_is_decided_in_this_method": true, "net_moment_μB_per_formula_unit": 0.0, "site_moments_μB": {"Ni": [1.72, -1.72]}, "list_of_orders": [{"order": "the ground state's order (spins opposed in all of the Ni–Ni pairs at 3.96 Å)", "energy_meV_per_magnetic_atom": -80}, {"order": "spins opposed in 2/3 of the Ni–Ni pairs at 3.96 Å", "energy_meV_per_magnetic_atom": -55}, {"order": "spins opposed in 1/3 of the Ni–Ni pairs at 3.96 Å", "energy_meV_per_magnetic_atom": -28}, {"order": "parallel spins", "energy_meV_per_magnetic_atom": 0}]}, "structure": {"cell": {"a": 3.948}, "sites": [["Ag", "1a", 0, 0, 0], ["Ni", "1b", 0.5, 0.5, 0.5], ["F", "3c", 0, 0.5, 0.5]], "relaxed_in": "r²SCAN+U (U = 2.4 eV on Ni)", "starting_structure": "a calculated one from the Alexandria database"}, "ground_state": {"method": "r²SCAN+U", "program": "dft", "energy_above_hull_meV_per_atom": 27}, "notes_on_the_results": {"notes": ["By their coarse meshes of k-points, the list's energies can be several meV off.", "The crystal lies 27 meV per atom above another structure of this formula, one from our own calculations in space group Pnma.", "Spins are opposed in all of the Ni–Ni pairs at 3.95 Å and in none at 5.58 Å. The spins form alternating (111) layers, 2.3 Å apart. The pairs that F bridges at over 140° are Ni–F–Ni at 3.95 Å (180°), all opposed.", "This is the lowest state found from five collinear starts. The list's distances and energies, per Ni, are from rougher runs with fewer k-points, on the structure relaxed from parallel spins. With the two compared states relaxed and with the full k-points, this state lies 80 meV per Ni below parallel spins. The list leaves out the state without moments, which lies at +2284."]}}